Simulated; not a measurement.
{"formula": "CsRhIrSb2", "space_group": "I-4m2", "property": "plasma frequency and Fermi velocity", "method": {"name": "r²SCAN+rVV10", "program": "The DFT code and BoltzTraP2 26.3.1", "known_error": "In our tests on 28 metals, its plasma frequencies missed the measured ones by 13% in the median and were mostly too high, most of all in the magnets Fe and FeSn, at 1.7 and 2.6 times the measured."}, "notes": ["BoltzTraP2 interpolated the bands from 161 irreducible k-points. The sums over the Fermi surface are at 300 K, without spin–orbit coupling. The plasma frequency is Drude's, unscreened. All electrons are taken to have one mean free path λ, which isn't calculated. Correlations that make electrons heavier are left out."], "structure": {"cell": {"a": 4.164, "c": 15.742}, "sites": [["Cs", "2a", 0, 0, 0], ["Rh", "2c", 0, 0.5, 0.25], ["Ir", "2d", 0, 0.5, 0.75], ["Sb", "4e", 0, 0, 0.3471]], "relaxed_in": "r²SCAN+rVV10", "starting_structure": "a calculated one from the Open Quantum Materials Database"}, "values": {"plasma_frequency_eV": 3.11, "rms_fermi_velocity_1e5_m_per_s": 6.05, "resistivity_times_mean_free_path_1e-16_ohm_m2": 31.2, "lowest_plasma_frequency_eV": 1.7, "highest_plasma_frequency_eV": 3.61, "resistivity_times_mean_free_path_along_best_axis_1e-16_ohm_m2": 23.0, "resistivity_times_mean_free_path_along_worst_axis_1e-16_ohm_m2": 107}, "ground_state": {"method": "r²SCAN+rVV10", "program": "dft", "energy_above_hull_meV_per_atom": 0, "magnetic_order": "none"}, "notes_on_the_results": {"notes": ["The plasma frequency is 3.61 eV in the ab plane and 1.70 along c, with a root mean square of 3.11. On their own k-mesh, these sums have 0.27 states per eV and atom at the Fermi level.", "The resistivity times λ is 23.0 × 10⁻¹⁶ Ω m² in the ab plane and 107 along c, with a harmonic mean of 31.2."]}, "run_times": {"this_property": ["r²SCAN+rVV10 single point with band energies, 2 runs (5 atoms, 400 k-points): 22 s (bands at 60 k-points) and 35 s (bands at 161 k-points) on 4 vCPUs (Intel Xeon).", "r²SCAN+rVV10 single point with band energies (5 atoms, 400 k-points, bands at 320 k-points): 16 s on 16 vCPUs (Intel Xeon).", "BoltzTraP2, band interpolation and Boltzmann transport, 2 runs (5 atoms, 4 bands): 4 s (60 irreducible k-points) and 4 s (161 irreducible k-points) on 4 vCPUs (Intel Xeon).", "Together these used 8.6 vCPU-minutes."]}}